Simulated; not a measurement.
{"formula": "In2SnSe4", "space_group": "P-42m", "property": "Mössbauer parameters", "of": {"nucleus": "119Sn"}, "method": {"name": "r²SCAN+rVV10", "program": "dft", "known_error": "In our tests its isomer shifts missed 27 measured ones by 0.12 mm/s on average, and its splittings were typically a quarter off, and too large for tin(II)."}, "notes": ["The parameters are for atoms at rest. Velocities are for the γ ray of 23.87 keV. The splitting has the sign of eQVzz, for the excited level's tabulated quadrupole moment Q of −132 mb (Stone, IAEA, INDC(NDS)-0833, 2021).", "The isomer shift is against CaSnO₃ or SnO₂, from the density at the nucleus by a straight line that is fitted to the measured shifts of 27 sites. How well it ranks similar crystals hasn't been tested.", "Spin–orbit coupling is left out, which can move the gradients at and beside In and Sn. In our tests it moved some heavy elements' by next to nothing, and Bi's in Bi₂Se₃ by over half.", "The remaining notes are on the crystal's structure and ground state.", "With spin–orbit coupling a gap in r²SCAN+rVV10 is usually too narrow, so it needn't be nearer the real one than the gap without."], "caution": "The crystal's structure or ground state is in some doubt; see the notes after the results.", "values": {"sites": {"Sn": {"isomer_shift_mm_per_s": 3.88, "quadrupole_splitting_mm_per_s": 0.45, "Vzz_1e21_V_per_m2": -5.43, "asymmetry": 0, "Vzz_axis": "along c"}}}, "structure": {"cell": {"a": 5.786, "c": 6.776}, "sites": [["In", "2e", 0.5, 0, 0], ["Sn", "1b", 0.5, 0.5, 0.5], ["Se", "4n", 0.2235, 0.2235, 0.2366]], "relaxed_in": "r²SCAN+rVV10", "starting_structure": "a calculated one from the Alexandria database"}, "ground_state": {"method": "r²SCAN+rVV10", "program": "dft", "energy_above_hull_meV_per_atom": 133, "magnetic_order": "none"}, "notes_on_the_results": {"notes": ["By Löwdin's projections, Sn's valence shell holds 1.92 s and 1.64 p electrons, of which the p orbital along the axis of Vzz holds 0.60 electrons, and the two across it 0.52 each on average. These counts move charge from anions to cations, so they compare only between sites with like neighbours, and to about 0.03 electron. In our tests an imbalance of under 0.2 electron followed the gradient poorly. In a few test crystals an s electron was worth about +3.6 mm/s of shift, and a p electron −0.4.", "The remaining notes are on the crystal's structure and ground state.", "Another structure of this formula, one from Alexandria in space group C2/m, lies 95 meV per atom below the crystal.", "In r²SCAN+rVV10, a gap as narrow as this crystal's is often half the real one, or less."]}, "run_times": {"this_property": ["r²SCAN+rVV10 single point with electric field gradients (7 atoms, 192 k-points): 25 s on 4 vCPUs (Intel Xeon).", "r²SCAN+rVV10 single point (7 atoms, 192 k-points): 38 s on 4 vCPUs (Intel Xeon).", "Together these used 4.2 vCPU-minutes."]}}